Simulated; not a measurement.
{"formula": "C9H7NS", "space_group": "P2_12_12_1", "property": "orbital make-up of the electronic states", "method": {"name": "r²SCAN+rVV10, with Löwdin's projections of the states", "program": "our DFT code", "known_error": "In our tests on 61 crystals, our DFT code and VASP agreed within 0.05 eV on a centre and 1 point on a share nine times in ten, but another choice of orbitals often changes a share by 10 to 60% of itself, and typically moves a centre by 0.1 eV, or by 0.3 for an early metal's d and 0.7 for a metal's p."}, "notes": ["Our DFT code projects the states on free atoms' orbitals, made orthogonal by Löwdin's method, and our own script averages over energy, so counts and shares are approximate.", "A shell's centre is the mean energy of the middle 80% of its filled states, over all its element's atoms, and its marks are the means around their 10% and 90% points. Its count includes its share of the bonds, so a formally empty shell has one too.", "What a shell has below the lowest energy that is counted, as in the 2s bands of N, O and F, is left out, so its count can be short.", "Energies are from the valence-band top, and states are counted down to −12 eV. A shell may have gaps between its marks, so its centre is a mean and needn't be a level. Weight in a distant band can pull a mark far out, and the centre too.", "The shares of the highest filled and the lowest empty state are means over any states that are degenerate with them. Those within 0.3 eV can differ, since a flatter band nearby can outweigh that state.", "The rest of the states lies in shells that aren't named, such as most elements' outer s, or in no orbital, as between the atoms.", "The remaining notes are on the crystal's structure and ground state.", "In a crystal of molecules, the gap in r²SCAN+rVV10 was typically 35 to 45% narrower than by G₀W₀ in our tests."], "structure": {"cell": {"a": 5.67, "b": 8.58, "c": 15.374}, "sites": [["C", "4a", 0.0039, 0.0537, 0.4443], ["C", "4a", 0.0209, 0.193, 0.8483], ["C", "4a", 0.0135, 0.5847, 0.7174], ["C", "4a", 0.0405, 0.4318, 0.9961], ["C", "4a", 0.1078, 0.303, 0.2415], ["C", "4a", 0.1375, 0.913, 0.5639], ["C", "4a", 0.1594, 0.7996, 0.6335], ["C", "4a", 0.2143, 0.1274, 0.46], ["C", "4a", 0.2245, 0.5855, 0.7635], ["H", "4a", 0.0592, 0.7981, 0.2238], ["H", "4a", 0.115, 0.5856, 0.1078], ["H", "4a", 0.1234, 0.0003, 0.7681], ["H", "4a", 0.1979, 0.3608, 0.9969], ["H", "4a", 0.1846, 0.1949, 0.8847], ["H", "4a", 0.2076, 0.7762, 0.9252], ["H", "4a", 0.2383, 0.4987, 0.3142], ["N", "4a", 0.1368, 0.1985, 0.1784], ["S", "4a", 0.1408, 0.9524, 0.0468]], "relaxed_in": "r²SCAN+rVV10", "starting_structure": "a measured one from the Crystallography Open Database"}, "values": {"filled_shells": {"C 2p": {"electrons_per_atom": 2.8, "centre_eV": -4.79, "lower_mark_eV": -9.4, "upper_mark_eV": -0.9}, "H 1s": {"electrons_per_atom": 0.7, "centre_eV": -6.04, "lower_mark_eV": -9.7, "upper_mark_eV": -3.5}, "N 2p": {"electrons_per_atom": 3.6, "centre_eV": -3.46, "lower_mark_eV": -9.3, "upper_mark_eV": -0.8}, "S 3p": {"electrons_per_atom": 3.7, "centre_eV": -3.18, "lower_mark_eV": -7.1, "upper_mark_eV": -0.9}}, "shares_within_0.3_eV_of_the_valence_band_top_percent": {"C 2p": 92, "N 2p": 4, "S 3p": 2, "the rest": 1}, "shares_within_0.3_eV_of_the_conduction_band_bottom_percent": {"C 2p": 73, "N 2p": 12, "S 3p": 9, "H 1s": 1, "the rest": 5}, "shares_of_the_highest_filled_state_percent": {"C 2p": 92, "N 2p": 5, "S 3p": 1, "the rest": 1}, "shares_of_the_lowest_empty_state_percent": {"C 2p": 74, "N 2p": 10, "S 3p": 10, "the rest": 5}}, "ground_state": {"method": "r²SCAN+rVV10", "program": "our DFT code", "energy_above_hull_meV_per_atom": 215, "magnetic_order": "none"}, "notes_on_the_results": {"notes": ["The remaining notes are on the crystal's structure and ground state.", "Its volume ends 6% smaller than in the measured structure from which it began. The calculation leaves out thermal and zero-point expansion."]}, "run_times": {"this_property": ["Our DFT code, r²SCAN+rVV10 single point with density of states (72 atoms, 45 k-points, 280-point k-mesh for the density of states): 5.6 min on 16 vCPUs (Intel Xeon)."]}}